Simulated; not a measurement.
{"formula": "C6H4Ag2N8", "space_group": "Pna2_1", "property": "relaxed structure and formation energy", "method": {"name": "r²SCAN+rVV10", "program": "dft", "known_error": "On molecular and organic crystals with hydrogen in our tests, none with a Hubbard U, it put 14 formation energies 0.1 eV per atom below their measured enthalpies, and made volumes 5% too small, on average. Its competing phases and elements may have used any of our builds. Put on one zero, their energies agreed within 0.13 meV per atom in nine of ten, but about one magnetic run in fifty ended in another state."}, "notes": ["The hull is built from a list of measured and predicted phases of these elements, in the same method. Most of those were relaxed by a learned potential and then loosely by DFT, which in a few left the potential's cell as it was.", "In our tests the cohesive energies of 22 transition metals missed by 0.4 eV per atom on average, and a compound carries its elements' errors in proportion.", "The formation energy leaves out zero-point energy, which matters with so much hydrogen.", "An organic compound can lie far above the hull and still keep, since its bonds change only over high barriers.", "The groups are judged by their atoms' distances, and leave out bonds to metals.", "A label such as Ag1 counts that element's sites, in the structure's order.", "The formation energy is relative to fcc Ag, graphite, N₂ molecules and H₂ molecules.", "Our list of phases has no other structure of this formula, so none was compared.", "r²SCAN makes azides too stable beside N₂. In our tests without dispersion, 11 metal azides all came out below their measured formation enthalpies (Gray and Waddington, 1956, Proc. R. Soc. Lond. A 235, 106), by 0.5 to 1.1 eV for each N₃ group. So an azide can seem stable though the real one would release energy by giving off N₂.", "The gap in r²SCAN+rVV10 is typically 20 to 30% too narrow, by our tests."], "caution": "Some of these results are doubtful; see the notes after them.", "structure": {"cell": {"a": 12.65, "b": 3.493, "c": 19.871}, "sites": [["Ag", "4a", 0.1447, 0.1579, 0], ["Ag", "4a", 0.15, 0.7929, 0.3896], ["C", "4a", 0.1386, 0.6438, 0.6753], ["C", "4a", 0.1427, 0.3927, 0.7907], ["C", "4a", 0.1543, 0.9729, 0.1542], ["C", "4a", 0.1883, 0.7113, 0.6145], ["C", "4a", 0.1969, 0.9052, 0.2173], ["C", "4a", 0.1964, 0.4846, 0.7281], ["N", "4a", 0.0079, 0.6694, 0.0359], ["N", "4a", 0.0194, 0.2742, 0.8595], ["N", "4a", 0.0374, 0.3787, 0.7966], ["N", "4a", 0.0693, 0.305, 0.5036], ["N", "4a", 0.1101, 0.2265, 0.8917], ["N", "4a", 0.1491, 0.2803, 0.4725], ["N", "4a", 0.1889, 0.2986, 0.8491], ["N", "4a", 0.2103, 0.1219, 0.1032], ["H", "4a", 0.0558, 0.7122, 0.6817], ["H", "4a", 0.0734, 0.8957, 0.1426], ["H", "4a", 0.1461, 0.8384, 0.573], ["H", "4a", 0.1472, 0.7795, 0.2559]], "relaxed_in": "r²SCAN+rVV10", "before_relaxation": {"source": "a measured one from the Crystallography Open Database", "space_group": "Pna2_1", "cell": {"a": 12.631, "b": 3.651, "c": 20.05}, "sites": [["Ag", "4a", 0.1465, 0.163, 0], ["Ag", "4a", 0.1472, 0.8051, 0.3902], ["C", "4a", 0.138, 0.6344, 0.676], ["C", "4a", 0.1437, 0.3856, 0.7909], ["C", "4a", 0.1554, 0.9792, 0.1531], ["C", "4a", 0.1866, 0.7071, 0.6168], ["C", "4a", 0.1962, 0.9061, 0.2153], ["C", "4a", 0.1971, 0.476, 0.7274], ["N", "4a", 0.0078, 0.6836, 0.0327], ["N", "4a", 0.0221, 0.2705, 0.8593], ["N", "4a", 0.0393, 0.3651, 0.7958], ["N", "4a", 0.0702, 0.3014, 0.5011], ["N", "4a", 0.1131, 0.2383, 0.8917], ["N", "4a", 0.1501, 0.2868, 0.47], ["N", "4a", 0.1923, 0.3125, 0.8483], ["N", "4a", 0.2115, 0.1238, 0.1029], ["H", "4a", 0.0667, 0.6891, 0.6821], ["H", "4a", 0.0845, 0.9248, 0.1454], ["H", "4a", 0.1471, 0.8218, 0.5837], ["H", "4a", 0.1531, 0.8114, 0.2488]]}}, "values": {"formation_energy_eV_per_atom": 0.234, "energy_above_hull_meV_per_atom": 359, "cohesive_energy_eV_per_atom": 4.78, "band_gap_eV": 1.9, "gap_is_direct": false, "least_direct_gap_eV": 1.93, "density_g_per_cm3": 3.06, "volume_Å3_per_atom": 10.98, "magnetic_order": "none", "covalent_groups_of_non_metals_per_formula_unit": {"C6H4N5": 1, "N3": 1}, "dimensions_of_bonding": 3, "is_polar": true, "nearest_neighbours_Å": {"C–H": 1.08, "N–N": 1.17, "C–N": 1.34, "C–C": 1.38, "Ag–N": 2.19}, "neighbours": {"Ag1": "5 N (2 at 2.21 to 2.22, 2 at 2.53 to 2.59 and 1 at 2.97 Å, the nearest two 169° apart) [2 more N at 3.09 to 3.15 Å]", "Ag2": "4 N at 2.19 to 2.43 Å [AgN₄, with angles of 93, 96, 105 and 142°; 4 more N at 3.01 to 3.07 Å]", "C1 and C5": "1 H at 1.08 Å and 2 C at 1.38 to 1.40 Å (C–C–C 119°)", "C2": "2 N at 1.34 Å and 1 C at 1.45 Å", "C3 and C4": "1 H at 1.08 Å, 1 N at 1.34 Å and 1 C at 1.38 Å (N–C–C 123°)", "C6": "3 C (1 at 1.39, 1 at 1.40 and 1 at 1.45 Å)", "N1": "1 N at 1.17 Å and 2 Ag at 2.53 and 2.59 Å", "N2 and N5": "2 N at 1.32 to 1.33 Å (109 to 110° apart) and 1 Ag at 2.21 to 2.24 Å", "N3": "1 N at 1.32 Å and 1 C at 1.34 Å (N–N–C 105°)", "N4": "2 N at 1.17 and 1.19 Å (178° apart)", "N6": "1 N at 1.19 Å and 3 Ag (1 at 2.37, 1 at 2.43 and 1 at 2.97 Å)", "N7": "1 N at 1.33 Å, 1 C at 1.34 Å (N–N–C 106°) and 1 Ag at 2.19 Å", "N8": "2 C at 1.34 Å (118° apart) and 1 Ag at 2.22 Å", "H1, H2, H3 and H4": "1 C at 1.08 Å"}, "shortest_distances_of_other_pairs_Å": {"Ag–C": 3.11, "Ag–Ag": 3.43}, "lowest_mixture_of_other_formulas": [{"formula": "C3H6N6", "space_group": "P2_1/c", "share_of_atoms": 0.5, "formation_energy_eV_per_atom": -0.23}, {"formula": "N2", "space_group": "P4_2/mnm", "share_of_atoms": 0.2, "formation_energy_eV_per_atom": -0.047, "structure_is_from": "the Materials Project"}, {"formula": "C", "share_of_atoms": 0.2}, {"formula": "Ag", "share_of_atoms": 0.1}], "energy_above_that_mixture_meV_per_atom": 359}, "measured": ["Measured at 298 K: a = 12.631 Å, b = 3.651 Å and c = 20.050 Å (Meng et al., Acta Crystallographica C, 2014; COD 2019634). The relaxed volume is 5.0% smaller. In the measured cell, the relaxed fractional coordinates put every atom but H within 0.08 Å of its measured place, and every H within 0.24 Å. A measured place of H is often rough, above all where it was found with X-rays, which hardly see H and put it too near the atom that it is bonded to.", "Measured: volume 11.56 Å³/atom (298 K, diffraction)."], "notes_on_the_results": {"notes": ["DFT reaches this structure both by itself and after a learned potential has taken the relaxation's first steps. No distortion of lower symmetry was looked for, except any that an order of spins or orbitals brings, so the crystal may be unstable against one.", "Its volume ends 5% smaller than in the measured structure from which it began.", "Through its 5 N, Ag1 shares corners with 4 Ag (Ag–N–Ag 78 to 116°). Through its 4 N, Ag2 shares corners with 4 Ag (Ag–N–Ag 78 to 116°). That count leaves out C.", "No moments survive from a start with parallel spins.", "The band gap is indirect, from Γ to the zone-boundary point k = (0, 0.5, 0.5). The least direct gap lies at the zone-boundary point k = (0, 0.5, 0.5). Here k is in the reciprocal axes of the conventional cell."]}, "run_times": {"relaxation_and_ground_state": ["The learned potential PET-MAD, first guess at the structure, which DFT may not use (80 atoms): 37 s on 4 vCPUs (AMD EPYC).", "r²SCAN+rVV10 single point, 3 runs (80 atoms): from 42 s (10 k-points, spin-polarised) to 54 s (54 k-points) on 16 vCPUs (Intel Xeon), summing to 2.3 min.", "r²SCAN+rVV10 relaxation, 2 runs (80 atoms): 71 s (8 k-points, 12 steps) and 1.9 min (10 k-points, 13 steps) on 16 vCPUs (Intel Xeon).", "r²SCAN+rVV10 single point with band energies, 2 runs (80 atoms, 12 k-points): 35 s (bands at 8 k-points) and 51 s (bands at 32 k-points) on 16 vCPUs (Intel Xeon).", "Together these used 1.9 vCPU-hours."]}}